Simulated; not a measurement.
{"material": "amorphous Sn₅₆Al₃₁Mg₁₃ oxide", "family": "amorphous oxide semiconductors", "design": {"base": "Sn", "second": "Al", "second_percent": 31, "third": "Mg", "third_percent": 13, "fourth": null, "fourth_percent": 0}, "nominal_atomic_percent": {"Al": 11.42, "Mg": 4.79, "O": 63.17, "Sn": 20.63}, "method": "One cell of this glass, which learned potentials quenched from the melt and DFT then relaxed. One cell's values scatter about the glass's. Springs kept the hot anions from pairing. So fast a quench leaves more disorder than a real glass has, and the composition may really crystallise or unmix. VASP then calculated the cells in r²SCAN+rVV10 at one k-point, without spin. A cell counts as relaxed if no force is over 0.15 eV/Å. A learned potential proposes how the ions follow a strain or a field, and directions in which it slides are pinned. That can leave one cell's modulus a fifth too high. The moduli are Voigt's averages, an upper bound. Neighbours are counted within 1.32 times the cation's usual distance to its three nearest anions, and their means are over the cations. The mean bond length averages each kind of bond's median. The formation energy is from the elements' crystals and molecules, whose runs had their own cutoff and k-meshes, with no correction. The electrons' responses are plain r²SCAN's. The spectrum is of independent electrons on a finer mesh, with the empty bands raised by HSE06's shift. Tauc's line is fitted where α is 30,000 to 200,000 per cm, and no gap is given where it ends well below the cells' lowest transitions. The index is at 633 nm, from ε∞ in a finite field, with that spectrum's dispersion.", "check_against_measurements": {"summary": "Against measurements on dense films and bulk glasses of oxides and oxynitrides, this method's mean error, and its root-mean-square error in a change, were: density 1% low and 5% (45 cases); Young's modulus 18% low and 21% (29 cases); index 1% high and 3% (34 cases); dielectric constant κ 3% low and 37% (76 cases); Tauc gap 13% low and 23% (31 cases, and 1 with no value). Over amorphous materials of all sorts, they were 1% high and 2% for 50 bond lengths, and 1% high and 13% for 53 coordination numbers. No formation energy or thermal conductivity was compared.", "properties": {"density": {"bar": "met", "least_change_taken_as_resolved": "12%"}, "Young's modulus": {"bar": "missed, with an error in a change of 21% (23% among films), against a bar of 11% and 64% for predicting no change", "least_change_taken_as_resolved": "26%"}, "refractive index": {"bar": "missed, with an error in a change of 4.1% among films, against a bar of 3.5% and 19% for predicting no change", "least_change_taken_as_resolved": "7%"}, "dielectric constant κ": {"bar": "missed, with an error in a change of 37% (45% among films), against a bar of 15% and 90% for predicting no change", "least_change_taken_as_resolved": "57%"}, "mean bond length": {"bar": "missed, with an error in a change of 2.7% among films, against a bar of 2% and 22% for predicting no change", "least_change_taken_as_resolved": "4%"}, "mean coordination number": {"bar": "missed, with an error in a change of 13% (15% among films), against a bar of 10% and 69% for predicting no change", "least_change_taken_as_resolved": "17%"}}}, "atoms_in_the_cell": {"Al": 12, "Mg": 5, "O": 65, "Sn": 21}, "density_g_per_cm3": 5.381, "youngs_modulus_gpa": 130.204, "mean_coordination": 5.447, "mean_bond_length_angstrom": 1.989, "formation_energy_ev_per_atom": -2.286, "static_dielectric_constant": 13.389, "refractive_index": 1.921, "bulk_modulus_gpa": 88.865, "shear_modulus_gpa": 51.841, "electronic_dielectric_constant": 3.559, "hse06_gap_between_levels_at_gamma_ev": 2.788, "failures": [], "structure_from_the_learned_potential": {"cubic_cell_side_angstrom": 10.725, "positions_angstrom": {"Al": [[4.085, 4.476, 9.122], [7.415, 7.87, 1.211], [6.255, 2.115, 0.11], [9.791, 6.341, 10.502], [2.671, 5.684, 6.463], [0.328, 8.124, 1.967], [8.158, 1.231, 5.245], [10.438, 6.3, 7.729], [3.994, 0.297, 4.868], [8.833, 2.117, 2.419], [7.421, 4.613, 1.383], [2.578, 9.926, 10.392]], "Mg": [[9.099, 9.79, 3.408], [9.412, 5.573, 2.978], [1.46, 1.357, 2.916], [4.734, 7.535, 10.402], [9.789, 9.008, 9.649]], "O": [[3.485, 5.693, 2.452], [10.025, 7.389, 6.338], [0.805, 1.58, 4.729], [0.855, 9.624, 10.321], [5.515, 2.402, 7.044], [0.757, 6.944, 0.752], [3.209, 0.712, 9.63], [0.403, 5.161, 9.82], [10.656, 7.442, 9.089], [1.668, 6.443, 7.674], [6.393, 0.889, 9.534], [8.919, 0.983, 3.698], [5.881, 3.896, 2.279], [7.019, 7.796, 5.959], [1.782, 8.203, 3.052], [5.796, 5.148, 8.673], [3.517, 4.374, 7.4], [4.662, 9.487, 5.54], [5.266, 4.661, 4.947], [7.33, 5.853, 3.825], [10.423, 1.954, 1.754], [7.291, 1.619, 1.578], [7.407, 4.929, 6.696], [2.05, 9.048, 6.235], [2.472, 3.505, 9.638], [4.786, 1.613, 1.141], [8.245, 8.899, 8.334], [0.092, 4.61, 7.085], [2.06, 0.592, 1.119], [8.919, 2.955, 5.547], [7.55, 8.651, 2.787], [0.537, 2.058, 7.213], [8.992, 5.386, 1.056], [6.436, 6.286, 1.295], [5.246, 10.525, 3.399], [4.818, 2.925, 9.773], [9.048, 0.094, 10.085], [2.322, 3.071, 2.178], [0.161, 4.446, 3.816], [8.365, 3.758, 2.878], [10.431, 9.778, 2.016], [6.282, 8.75, 0.154], [1.924, 6.285, 4.946], [0.399, 1.704, 9.728], [4.899, 7.761, 3.399], [7.22, 3.632, 10.592], [2.363, 3.924, 5.255], [8.844, 5.899, 8.847], [3.585, 5.975, 9.987], [9.148, 3.031, 8.64], [6.714, 2.158, 4.642], [3.555, 8.917, 0.808], [5.057, 10.162, 7.968], [3.191, 0.976, 6.442], [4.145, 6.804, 6.49], [10.592, 10.184, 7.605], [8.37, 0.647, 6.929], [2.966, 8.557, 9.136], [2.624, 10.585, 3.832], [10.457, 9.664, 5.03], [4.164, 1.996, 4.222], [8.955, 7.883, 0.372], [10.177, 7.353, 3.348], [7.775, 10.043, 5.056], [5.54, 7.84, 8.466]], "Sn": [[1.192, 0.212, 6.178], [0.762, 7.884, 4.872], [10.717, 0.426, 0.566], [6.072, 6.442, 7.076], [4.642, 1.316, 8.404], [0.178, 3.305, 5.538], [7.384, 4.105, 4.807], [3.826, 8.676, 7.257], [1.784, 6.828, 9.695], [5.71, 1.845, 2.896], [9.608, 1.089, 8.413], [5.37, 5.756, 3.043], [6.61, 9.604, 9.15], [8.965, 9.187, 6.504], [6.296, 8.876, 4.368], [3.01, 2.251, 0.404], [3.505, 9.137, 2.748], [7.665, 4.337, 8.723], [0.587, 3.493, 8.833], [2.084, 4.73, 3.358], [4.159, 3.172, 5.843]]}}, "structure_relaxed_by_dft": {"cubic_cell_side_angstrom": 10.708, "positions_angstrom": {"Al": [[4.077, 4.459, 9.107], [7.427, 7.864, 1.217], [6.246, 2.113, 0.1], [9.781, 6.324, 10.482], [2.664, 5.67, 6.445], [0.318, 8.112, 1.95], [8.134, 1.236, 5.241], [10.429, 6.291, 7.712], [3.98, 0.293, 4.865], [8.819, 2.121, 2.407], [7.393, 4.613, 1.376], [2.586, 9.895, 10.363]], "Mg": [[9.079, 9.793, 3.408], [9.385, 5.571, 2.976], [1.47, 1.358, 2.919], [4.82, 7.437, 10.457], [9.782, 8.989, 9.621]], "O": [[3.469, 5.695, 2.427], [10.01, 7.377, 6.324], [0.805, 1.581, 4.723], [0.86, 9.59, 10.32], [5.526, 2.404, 7.028], [0.771, 6.912, 0.764], [3.212, 0.701, 9.613], [0.404, 5.136, 9.822], [10.642, 7.415, 9.083], [1.674, 6.431, 7.666], [6.397, 0.886, 9.509], [8.904, 0.998, 3.694], [5.856, 3.901, 2.27], [7.015, 7.785, 5.952], [1.778, 8.2, 3.035], [5.784, 5.131, 8.663], [3.507, 4.36, 7.387], [4.662, 9.477, 5.538], [5.255, 4.652, 4.936], [7.31, 5.857, 3.8], [10.414, 1.961, 1.748], [7.278, 1.622, 1.571], [7.405, 4.925, 6.678], [2.044, 9.038, 6.211], [2.473, 3.493, 9.616], [4.774, 1.612, 1.135], [8.233, 8.887, 8.322], [0.092, 4.609, 7.072], [2.072, 0.572, 1.134], [8.901, 2.958, 5.539], [7.544, 8.641, 2.791], [0.541, 2.053, 7.206], [8.955, 5.398, 1.057], [6.392, 6.299, 1.269], [5.224, 10.503, 3.38], [4.815, 2.917, 9.753], [9.037, 0.084, 10.076], [2.317, 3.079, 2.172], [0.135, 4.445, 3.811], [8.339, 3.757, 2.867], [10.411, 9.766, 2.022], [6.29, 8.754, 0.181], [1.92, 6.285, 4.932], [0.415, 1.693, 9.719], [4.875, 7.75, 3.396], [7.208, 3.629, 10.574], [2.358, 3.936, 5.232], [8.825, 5.89, 8.832], [3.591, 5.962, 9.966], [9.14, 3.021, 8.645], [6.693, 2.158, 4.634], [3.571, 8.879, 0.787], [5.047, 10.136, 7.958], [3.184, 0.98, 6.439], [4.144, 6.788, 6.478], [10.578, 10.158, 7.599], [8.367, 0.654, 6.916], [2.933, 8.556, 9.095], [2.607, 10.568, 3.837], [10.429, 9.657, 5.022], [4.151, 1.987, 4.215], [8.967, 7.876, 0.38], [10.164, 7.338, 3.339], [7.746, 10.04, 5.049], [5.548, 7.81, 8.487]], "Sn": [[1.181, 0.211, 6.166], [0.763, 7.885, 4.858], [10.703, 0.419, 0.57], [6.065, 6.432, 7.079], [4.645, 1.31, 8.382], [0.173, 3.304, 5.53], [7.365, 4.104, 4.796], [3.809, 8.658, 7.245], [1.795, 6.827, 9.686], [5.693, 1.839, 2.888], [9.596, 1.08, 8.407], [5.344, 5.749, 3.044], [6.596, 9.577, 9.146], [8.932, 9.159, 6.485], [6.279, 8.86, 4.36], [2.998, 2.24, 0.401], [3.494, 9.139, 2.724], [7.653, 4.322, 8.701], [0.588, 3.482, 8.819], [2.051, 4.751, 3.331], [4.146, 3.162, 5.833]]}}, "run_times": ["melt and quench on the learned potential PET-MAD-S 1.6 (with VASP's single points, to correct its pressure), 6 runs (98 to 103 atoms): 2,832 to 5,328 s each on 16 vCPUs (AMD EPYC, Intel Xeon).", "r²SCAN+rVV10 relaxation in VASP, 6 runs (98 to 103 atoms): 426 to 1,554 s each on 16 vCPUs (AMD EPYC, Intel Xeon).", "r²SCAN response to a field in VASP, 4 runs (98 to 103 atoms): 1,098 to 2,413 s each on 16 vCPUs (AMD EPYC, Intel Xeon).", "r²SCAN+rVV10 force constants in VASP, 4 runs (98 to 103 atoms): 693 to 1,001 s each on 16 vCPUs (AMD EPYC).", "r²SCAN+rVV10 elastic constants in VASP, 6 runs (98 to 103 atoms): 1,275 to 1,619 s each on 16 vCPUs (AMD EPYC, Intel Xeon).", "HSE06 levels in VASP, 4 runs (98 to 103 atoms): 177 to 255 s each on 16 vCPUs (AMD EPYC, Intel Xeon).", "r²SCAN optical spectrum in VASP, 4 runs (98 to 103 atoms): 958 to 1,562 s each on 16 vCPUs (AMD EPYC, Intel Xeon)."]}